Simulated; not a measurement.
{"series": "Exchange of X in CoX2 with H2O, in the gas", "what_changes": "the ligand X", "about": "These values are gathered from the members' own records, and the series may have further members that aren't given here. A pair of members is compared in the methods that have both. The methods disagree on it if two put it in opposite orders, each by more than any stated margin, and it's otherwise too close to tell if one is within that margin. Signs are counted likewise. A percentage is null where the mean size is within the margin. Agreement between methods doesn't show that they're right.", "quantities": [{"quantity": "the reaction's enthalpy at 298 K, in kJ/mol", "methods_and_checks": ["Single points, in Gaussian bases, on PBE0-D3(BJ) structures, with shared vibrational and spin–orbit terms. CCSD(T) is in a triple-zeta basis, with MP2's correction to quadruple zeta. A member may never have been made. The check that follows covers only the members that are marked as within it. On 30 measured exchange enthalpies (nearly all the mean, per ligand, of replacing all of a centre's halides, methyls or hydrides with HF or water), ωB97M-V is off by a mean of 5 kJ/mol (11%), and passes the marks that were set beforehand."], "members": [{"member": "CoCp2 (X = Cp)", "note": "ωB97M-V's reaction energy is 64 kJ/mol below CCSD(T)'s 155 (both electronic), so the main value is unsure. In ωB97M-V the quartet of CoCp2 is only 11 kJ/mol higher, which is too little to be sure of its spin. CCSD(T) is unsure for CoCp2, whose T1 diagnostic is 0.043. Its own record has more doubts.", "ωB97M-V": 90.8, "PBE0-D3(BJ)": 93.2, "r²SCAN-D4": 133.0, "ωB97M(2)": 226.1, "CCSD(T)": 154.5}, {"member": "Co(MeCp)2 (X = MeCp, methylcyclopentadienyl)", "note": "ωB97M-V's reaction energy is 69 kJ/mol below CCSD(T)'s 164 (both electronic), so the main value is unsure. In ωB97M-V the quartet of Co(MeCp)2 is only 19 kJ/mol higher, which is too little to be sure of its spin. CCSD(T) is unsure for Co(MeCp)2, whose T1 diagnostic is 0.041. Its own record has more doubts.", "ωB97M-V": 93.6, "PBE0-D3(BJ)": 95.0, "r²SCAN-D4": 136.4, "ωB97M(2)": 235.2, "CCSD(T)": 162.7}, {"member": "Co(EtCp)2 (X = EtCp, ethylcyclopentadienyl)", "note": "The reaction energy by ωB97M(2) lies 100 kJ/mol outside the range of ωB97M-V, PBE0-D3(BJ) and r²SCAN-D4. Either side may be wrong, as where one determinant describes a species badly. In ωB97M-V the quartet of Co(EtCp)2 is only 18 kJ/mol higher, which is too little to be sure of its spin. Its own record has more doubts.", "ωB97M-V": 96.5, "PBE0-D3(BJ)": 96.4, "r²SCAN-D4": 136.2, "ωB97M(2)": 236.1}, {"member": "Co(acac)2 (X = acac, acetylacetonato)", "ωB97M-V": 121.3, "PBE0-D3(BJ)": 117.8, "r²SCAN-D4": 114.5, "ωB97M(2)": 124.8}, {"member": "Co(hfac)2 (X = hfac, hexafluoroacetylacetonato)", "ωB97M-V": 136.2, "PBE0-D3(BJ)": 134.9, "r²SCAN-D4": 132.6, "ωB97M(2)": 139.4}, {"member": "Co(Me-amd)2 (X = Me-amd, N,N'-dimethylacetamidinato)", "note": "The methods disagree on the spin of Co(Me-amd)2: the doublet is lower in r²SCAN-D4 and ωB97M(2). Every value is for the quartet.", "ωB97M-V": 55.3, "PBE0-D3(BJ)": 57.0, "r²SCAN-D4": 52.1, "ωB97M(2)": 59.2}, {"member": "Co(iPr-amd)2 (X = iPr-amd, N,N'-diisopropylacetamidinato)", "ωB97M-V": 69.2, "PBE0-D3(BJ)": 69.0, "r²SCAN-D4": 63.5, "ωB97M(2)": 73.6}, {"member": "Co(dmap)2 (X = dmap, 1-dimethylamino-2-propoxo)", "note": "In ωB97M-V, the saddle is a mixture of spins (⟨S²⟩ is 0.94, against 0.75 for a pure doublet), and its energy isn't corrected for that.", "ωB97M-V": 89.9, "PBE0-D3(BJ)": 73.7, "r²SCAN-D4": 111.9, "ωB97M(2)": 141.2}], "agreement": {"margin": 4.0, "all methods": {"on_each_member's_sign": {"agree": 8, "disagree": 0}, "on_each_pair's_order": {"agree": 15, "disagree": 7, "too_close_to_tell": 6}}, "PBE0-D3(BJ) against ωB97M-V": {"on_each_member's_sign": {"agree": 8, "disagree": 0}, "on_each_pair's_order": {"agree": 23, "disagree": 0, "too_close_to_tell": 5}, "mean_difference": -1.97, "mean_absolute_difference_as_percent_of_the_mean_size": 3.6, "mean_absolute_difference_in_changes_between_members_as_percent_of_their_mean_size": 19.4}, "r²SCAN-D4 against ωB97M-V": {"on_each_member's_sign": {"agree": 8, "disagree": 0}, "on_each_pair's_order": {"agree": 16, "disagree": 3, "too_close_to_tell": 9}, "mean_difference": 15.9, "mean_absolute_difference_as_percent_of_the_mean_size": 22.1, "mean_absolute_difference_in_changes_between_members_as_percent_of_their_mean_size": 87.3}, "ωB97M(2) against ωB97M-V": {"on_each_member's_sign": {"agree": 8, "disagree": 0}, "on_each_pair's_order": {"agree": 16, "disagree": 7, "too_close_to_tell": 5}, "mean_difference": 60.4, "mean_absolute_difference_as_percent_of_the_mean_size": 64.1, "mean_absolute_difference_in_changes_between_members_as_percent_of_their_mean_size": 246.1}, "CCSD(T) against ωB97M-V": {"on_each_member's_sign": {"agree": 2, "disagree": 0}, "on_each_pair's_order": {"agree": 0, "disagree": 0, "too_close_to_tell": 1}, "mean_difference": 66.4, "mean_absolute_difference_as_percent_of_the_mean_size": 72.0, "mean_absolute_difference_in_changes_between_members_as_percent_of_their_mean_size": null}}}, {"quantity": "the saddle point's enthalpy over the separate reactants at 298 K, in kJ/mol", "methods_and_checks": ["Single points, in Gaussian bases, on PBE0-D3(BJ) structures, with shared vibrational and spin–orbit terms. CCSD(T) is in a triple-zeta basis, with MP2's correction to quadruple zeta. A member may never have been made. The check that follows covers only the members that are marked as within it. A check on 9 measured activation energies (of β-hydride elimination from alkyls of B, Al and Ga, and of the decay of SiH4, Si2H6 and GeH4) missed its marks, as only 5 gave a saddle in PBE0. With ωB97M-V added for such saddles, 9 of the same cases give one, and ωB97M-V is off by a mean of 10 kJ/mol (6.3%), and most on Si2H6, whose saddle lies under its products. Its changes between like molecules are 83% off, and too few are clear for a verdict. Any complex of the two reactants isn't calculated here. Where a Lewis acid meets a base such as NH3 or H2O, the barrier from their complex can be higher by 100 kJ/mol or more."], "members": [{"member": "CoCp2 (X = Cp)", "note": "The saddle is a doublet, and leads to products of that spin or to their complex. Reaching the quartet product needs a change of spin, and a saddle in that spin may lie lower. ωB97M-V's reaction energy is 64 kJ/mol below CCSD(T)'s 155 (both electronic), so the main value is unsure. In ωB97M-V the quartet of CoCp2 is only 11 kJ/mol higher, which is too little to be sure of its spin. CCSD(T) is unsure for CoCp2, whose T1 diagnostic is 0.043. CCSD(T) is unsure for the saddle, whose T1 diagnostic is 0.051. Its own record has more doubts.", "ωB97M-V": 117.4, "PBE0-D3(BJ)": 106.6, "r²SCAN-D4": 96.9, "ωB97M(2)": 164.8, "CCSD(T)": 147.5}, {"member": "Co(MeCp)2 (X = MeCp, methylcyclopentadienyl)", "note": "The saddle is a doublet, and leads to products of that spin or to their complex. Reaching the quartet product needs a change of spin, and a saddle in that spin may lie lower. ωB97M-V's reaction energy is 69 kJ/mol below CCSD(T)'s 164 (both electronic), so the main value is unsure. In ωB97M-V the quartet of Co(MeCp)2 is only 19 kJ/mol higher, which is too little to be sure of its spin. Its own record has more doubts.", "ωB97M-V": 115.2, "PBE0-D3(BJ)": 104.0, "r²SCAN-D4": 95.4, "ωB97M(2)": 164.4}, {"member": "Co(EtCp)2 (X = EtCp, ethylcyclopentadienyl)", "note": "The saddle is a doublet, and leads to products of that spin or to their complex. Reaching the quartet product needs a change of spin, and a saddle in that spin may lie lower. The reaction energy by ωB97M(2) lies 100 kJ/mol outside the range of ωB97M-V, PBE0-D3(BJ) and r²SCAN-D4. Either side may be wrong, as where one determinant describes a species badly. In ωB97M-V the quartet of Co(EtCp)2 is only 18 kJ/mol higher, which is too little to be sure of its spin. Its own record has more doubts.", "ωB97M-V": 115.6, "PBE0-D3(BJ)": 104.0, "r²SCAN-D4": 94.0, "ωB97M(2)": 161.9}, {"member": "Co(dmap)2 (X = dmap, 1-dimethylamino-2-propoxo)", "note": "The saddle is a doublet, and leads to products of that spin or to their complex. Reaching the quartet product needs a change of spin, and a saddle in that spin may lie lower. In enthalpy the saddle lies below the separate products, so parting those takes more than this barrier. In ωB97M-V, the saddle is a mixture of spins (⟨S²⟩ is 0.94, against 0.75 for a pure doublet), and its energy isn't corrected for that.", "ωB97M-V": 11.2, "PBE0-D3(BJ)": 10.7, "r²SCAN-D4": 13.2, "ωB97M(2)": 32.5}], "agreement": {"margin": 4.0, "all methods": {"on_each_member's_sign": {"agree": 4, "disagree": 0}, "on_each_pair's_order": {"agree": 3, "disagree": 0, "too_close_to_tell": 3}}, "PBE0-D3(BJ) against ωB97M-V": {"on_each_member's_sign": {"agree": 4, "disagree": 0}, "on_each_pair's_order": {"agree": 3, "disagree": 0, "too_close_to_tell": 3}, "mean_difference": -8.53, "mean_absolute_difference_as_percent_of_the_mean_size": 9.5, "mean_absolute_difference_in_changes_between_members_as_percent_of_their_mean_size": 10.6}, "r²SCAN-D4 against ωB97M-V": {"on_each_member's_sign": {"agree": 4, "disagree": 0}, "on_each_pair's_order": {"agree": 3, "disagree": 0, "too_close_to_tell": 3}, "mean_difference": -15.0, "mean_absolute_difference_as_percent_of_the_mean_size": 17.8, "mean_absolute_difference_in_changes_between_members_as_percent_of_their_mean_size": 22.4}, "ωB97M(2) against ωB97M-V": {"on_each_member's_sign": {"agree": 4, "disagree": 0}, "on_each_pair's_order": {"agree": 3, "disagree": 0, "too_close_to_tell": 3}, "mean_difference": 41.1, "mean_absolute_difference_as_percent_of_the_mean_size": 45.7, "mean_absolute_difference_in_changes_between_members_as_percent_of_their_mean_size": 26.6}}}]}